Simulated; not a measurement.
{"formula": "CuSb2F12", "space_group": "P-1", "property": "magnetic ordering temperature, exchange couplings and magnons", "method": {"name": "r²SCAN+U+rVV10 (U = 3 eV on Cu) fit to collinear orders' energies, with a classical Monte Carlo", "program": "The DFT code and UppASD 6.0.2", "known_error": "Our tests had too few crystals with such spins to give its error."}, "notes": ["These values belong to the calculated collinear order, which may well not be the real one, and another order would have others.", "The couplings are from the energies of collinear orders, with the relaxed crystal held. 14 runs were made, in cells of up to 30 atoms. The k-meshes have 24 to 36 points.", "The Curie–Weiss temperature is much rougher than an ordering temperature, and can have the wrong sign where couplings compete.", "With the same couplings, quantum spins S would have mean-field and Curie–Weiss temperatures (S + 1)/S times as large as these classical ones.", "With a U the couplings and magnons may still be too strong. Classical spins order too low, which can hide that in the temperature.", "The values leave out spin–orbit coupling.", "The remaining notes are on the crystal's structure and ground state.", "In our tests on five chlorides and bromides, the gap in r²SCAN with a U was up to 1.5 eV too narrow. We have tested no fluoride, whose gap may be several eV too narrow.", "r²SCAN+U+rVV10 can choose the wrong magnetic order, or give one to a crystal that really has none."], "caution": "Some of these results are doubtful; see the notes after them.", "values": {"neel_temperature_K": null}, "structure": {"cell": {"a": 4.891, "b": 5.3, "c": 8.535, "alpha": 74.37, "beta": 89.57, "gamma": 64.24}, "sites": [["Cu", "1a", 0, 0, 0], ["Sb", "2i", 0.228, 0.5115, 0.7321], ["F", "2i", 0.1921, 0.2614, 0.2828], ["F", "2i", 0.1942, 0.2487, 0.9403], ["F", "2i", 0.1958, 0.254, 0.631], ["F", "2i", 0.2735, 0.7275, 0.8727], ["F", "2i", 0.2985, 0.7457, 0.549], ["F", "2i", 0.3416, 0.7356, 0.2022]], "relaxed_in": "r²SCAN+U+rVV10 (U = 3 eV on Cu)", "starting_structure": "a guess, made by putting other elements into another crystal's structure, and relaxing or resizing it with learned potentials"}, "ground_state": {"method": "r²SCAN+U+rVV10", "program": "dft", "energy_above_hull_meV_per_atom": 0, "magnetic_order": "antiferromagnetic", "kind_of_order_is_decided_in_this_method": false}, "notes_on_the_results": {"notes": ["Without a U, this fit gave KCuF₃ five times its measured temperature, so with spins on Cu none of the figures below is given as a value.", "They are fitted to E = −Σ J e·e over pairs of unit vectors, so a positive J favours parallel spins. There are 6 couplings, out to 8.9 Å, which take in those of longer bonds. Of the couplings, 2 are too small to tell from none, and taken as none. The fit has no separate term for one bond within that reach. The fit misses the energies by 0.00 meV per spin, where those energies span 0.45 meV per spin. The spins are Cu 1.0 μB, by the orders' net moments.", "The chief couplings in meV, each with the first atom's number of such neighbours and how their spins lie: Cu–Cu −0.02 (2 at 4.89 Å, parallel), −0.18 (2 at 5.30 Å, opposed), −0.05 (2 at 5.43 Å, opposed), 0.00 (2 at 8.53 Å, opposed).", "All of one atom's couplings add up to: Cu +0.41 meV. In such a sum each counts as positive where it favours this order. In the model, parallel spins lie 0.45 meV per spin above this order, with the structure held.", "In the model this order is stable against every small turn, so no spiral, canting or other order lies lower.", "In a classical Monte Carlo (UppASD) it orders at 0.52 K, against 1.6 K in mean field. In one direction its order has next to no stiffness, since its layers or chains are hardly coupled or since couplings cancel, and a lone layer or chain of such spins never quite orders. So the Monte Carlo's figure is only an estimate: the temperature at which the order spreads across the finite sample that was simulated, or across one of its layers. Whether and where the real crystal orders would depend on its anisotropy and on quantum fluctuations, which are left out. The Curie–Weiss temperature is −1.9 K.", "Magnons, by UppASD's linear spin-wave theory without anisotropy: their band is 0.90 meV wide, and long waves travel at 0.68 km/s in the fastest direction and 0.03 in the slowest.", "The remaining notes are on the crystal's structure and ground state.", "The magnetic order is undecided, since the lowest states are too close to rank with confidence.", "The gap depends on the order: in r²SCAN+U+rVV10 and on the same k-points, another state, with a net moment of 1.0 μB per formula unit, has a gap that is 0.20 eV narrower."]}, "run_times": {"this_property": ["r²SCAN+U+rVV10 single point, 14 runs (30 atoms, spin-polarised): from 12 s (30 k-points) to 25 s (36 k-points) on 16 vCPUs (AMD EPYC), summing to 3.9 min.", "UppASD, classical Heisenberg Monte Carlo temperature scan with the model's ground state and spin waves (2 spins and 8 couplings per cell, supercells of some thousands of spins): 20 s on 16 vCPUs (Intel Xeon).", "Together these used 67 vCPU-minutes."]}}